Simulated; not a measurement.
{"formula": "WMo3S8", "space_group": "P-6m2", "property": "core-level shift in X-ray photoemission", "of": {"line": "W 4f", "reference": "tungsten, in space group 229"}, "method": {"name": "r²SCAN without spin–orbit coupling, with a core electron taken out of one atom in a supercell of 108 atoms, and the valence electrons relaxed (ΔSCF). Our own script subtracts the reference crystal's result", "program": "VASP 6.6.1, with our DFT code and pydefect 0.10.1 for a charged supercell's images", "known_error": "In our tests on 31 lines of mostly covalent crystals with a gap and no oxygen or halogen, it missed the measured shifts by 0.3 eV on average, usually too high, and by about 0.9 in diamond, AlN and ZnS, while in ionic oxides most shifts were about 1 eV too high."}, "notes": ["The hole leaves the supercell charged. The screening part includes a correction of −0.07 eV for its periodic images, with the electrons' permittivity of 5.7 to 14.3 that our DFT code gives in r²SCAN.", "Counted from the valence band's top, as the known error's measurements of such crystals are too, a shift tells as much of that top as of the atom's charge. Counted from the Fermi level, as most spectra are, the line would lie higher by up to that top's real distance from the conduction band. The top is r²SCAN's, whose error differs between kinds of state, so a small shift between two crystals with unlike tops may be the functional's.", "A positive shift is a higher binding energy than the reference's. The initial-state part is from the level's depth in the ground state, and the screening part is positive where the hole is screened less well than in the reference. Satellites, vibrations and surfaces are left out.", "The level's depth is from the crystal's own cell, and the screening part from two runs of the supercell with the same settings, with the hole and without. There the hole's atom is a species of its own, and the others may have softer PAW files.", "The reference was calculated at its measured structure."], "caution": "The crystal's structure or ground state is in some doubt; see the notes after the results.", "structure": {"cell": {"a": 3.172, "c": 24.897}, "sites": [["W", "1a", 0, 0, 0], ["Mo", "1b", 0, 0, 0.5], ["Mo", "2h", "1/3", "2/3", 0.2503], ["S", "2g", 0, 0, 0.1878], ["S", "2g", 0, 0, 0.3128], ["S", "2h", "1/3", "2/3", 0.0627], ["S", "2h", "1/3", "2/3", 0.4375]], "relaxed_in": "r²SCAN+rVV10", "starting_structure": "a calculated one from the Alexandria database"}, "values": {"binding_energy_from_the_valence_band_top_eV": 32.16, "binding_energy_shift_eV": 0.76, "initial_state_part_eV": 0.5, "screening_part_eV": 0.26, "counted_from": "the valence band's top", "reference_counted_from": "the Fermi level"}, "ground_state": {"method": "r²SCAN+rVV10", "program": "our DFT code", "energy_above_hull_meV_per_atom": 0, "magnetic_order": "none"}, "notes_on_the_results": {"notes": ["The remaining notes are on the crystal's structure and ground state.", "The crystal's relaxation began in space group P3m1 with 12 atoms in the primitive cell, and ended within 0.03 Å of the higher symmetry of space group P-6m2.", "At its size, the gap in r²SCAN+rVV10 is typically 20 to 40% too narrow, by our tests, and can be under half the real one."]}, "run_times": {"this_property": ["Our DFT code, r²SCAN DFPT permittivity and Born charges with their ground state (12 atoms, 242 k-points, further k-points of its own for the field's response): 22 s on 16 vCPUs (AMD EPYC).", "pydefect, image-charge correction: 2 s on 4 vCPUs (AMD EPYC).", "Its runs, timed or not, include those on its reference."]}}